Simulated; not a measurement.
{"formula": "La2ScPt4Al3", "space_group": "P-4m2", "property": "optical response and colour of a metal", "method": {"name": "r²SCAN", "program": "dft", "known_error": "In our tests on 21 metals, its reflectance near 633 nm missed the measured one by 4 percentage points in the median, but by 19 to 28 in copper, TiN and AuAl₂, and in an earlier test by 38 in VN."}, "notes": ["The spectrum is that of independent particles, without local fields or spin–orbit coupling. The free electrons' damping isn't calculated, but taken as 0.1 eV. The transitions between bands are smeared by 0.1 eV, and their lifetimes, which would smooth peaks and dips, are left out.", "A reflectance is a flat surface's at normal incidence, and the colour is that of its mirror reflection in daylight. They and ε are means over polarisations. The film is free-standing and has that mean ε, and the sunlight is AM1.5G. The sphere is far smaller than the wavelength, and a value for a range is a mean over photon energy.", "r²SCAN misplaces the f levels of La, so the transitions from or to them are unreliable.", "The lowest plasmon is taken as the first energy at which ε₁ rises through zero with an ε₂ under 2, or under 5 if that zero is sharp. The strongest peak of energy loss can lie far higher. Over 8 eV ε₁ often grazes zero, so the plasmon can be many eV wide, and another zero could have counted. Its energy hasn't been tested against measurement."], "values": {"unscreened_plasma_energy_of_free_electrons_eV": 4.03, "least_unscreened_plasma_energy_over_polarisations_eV": 2.34, "polarisation_of_plasmon_and_onset": "across c", "lowest_plasmon_eV": 12.13, "interband_onset_eV": null, "reflectance_percent": {"450 nm": 43, "550 nm": 48, "633 nm": 51, "650 nm": 51}, "permittivity_at_633_nm": {"ε1": -2.0, "ε2": 14}, "interband_ε2": {"0.5 eV": 77, "0.75 eV": 46, "1 eV": 32, "1.25 eV": 25, "1.5 eV": 16, "2 eV": 14, "3 eV": 8.8, "5 eV": 8.1}, "plasmonic_quality_−ε1/ε2_at_633_nm": 0.14, "colour_CIELAB": {"L*": 75, "a*": 1, "b*": 6, "C*": 6}, "sunlight_absorbed_by_an_opaque_piece_percent": 42, "daylight_through_a_10_nm_film_percent": 34, "width_of_hyperbolic_range_eV": 0.0, "absorption_of_a_small_sphere_in_water_um2_per_um3": {"400 to 700 nm": 22, "700 to 1350 nm": 7.0}, "mean_interband_ε2_from_800_to_2500_nm": 36}, "structure": {"cell": {"a": 4.36, "c": 10.663}, "sites": [["La", "2g", 0, 0.5, 0.2614], ["Sc", "1a", 0, 0, 0], ["Pt", "1c", 0.5, 0.5, 0.5], ["Pt", "1d", 0, 0, 0.5], ["Pt", "2g", 0, 0.5, 0.8553], ["Al", "1b", 0.5, 0.5, 0], ["Al", "2g", 0, 0.5, 0.6181]], "relaxed_in": "r²SCAN", "starting_structure": "a calculated one from the Alexandria database"}, "ground_state": {"method": "r²SCAN", "program": "dft", "energy_above_hull_meV_per_atom": 50, "magnetic_order": "none"}, "notes_on_the_results": {"notes": ["The free electrons' plasma energy is 4.03 eV (4.7 across c and 2.3 along c). The plasmon is given for light polarised across c, where the crystal conducts best. That polarisation's ε₁ first rises through zero at 1.91 eV, but with an ε₂ of 13 that is too damped to count as a plasmon. The lowest zero that is sharp, or has little loss, is the plasmon at 12.13 eV.", "For light polarised across c, the ε₂ of the transitions between bands is already over 1 at 0.3 eV, the lowest energy that is looked at, so no onset is given. A clear window, in which it stays under 1 just above the plasmon, is looked for only where the plasmon lies under 5 eV.", "At 633 nm, by axis, ε is 0.41 + 13i across c and −6.7 + 16i along c. Depending on the polarisation, it reflects 46% across c and 60% along c, a contrast of 14 points.", "The absorption of a small sphere of it in water has no strong, clear peak between 0.5 and 5 eV, but rises to 52 μm² per μm³ by 5 eV. The sphere's plasmon needs ε₁ near −3.5 and a small ε₂.", "From 3.91 eV to 4.66 eV, ε₁ is negative for one polarisation and positive for another, and that is the widest of several such stretches. But to count as hyperbolic it has to be larger in size than ε₂ in both, and no such range is 0.05 eV wide. Within that stretch it comes nearest at 4.03 eV, where ε is 1.6 + 9.2i across c and −1.9 + 11i along c."]}, "run_times": {"this_property": ["r²SCAN single point with independent-particle optics (10 atoms, 294 k-points, 147-point k-mesh for the optics, 169 bands, k·p interpolation between the k-points): 1.9 min on 4 vCPUs (AMD EPYC)."]}}